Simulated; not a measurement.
{"formula": "ZnTe", "space_group": "F-43m", "property": "the optical frequencies, with the atoms that move in each", "method": {"name": "lattice dynamics at Γ, starting from the crystal as relaxed in vdW-DF-cx", "program": "VASP 6.6.1", "run_in": "vdW-DF-cx", "as_run": ["VASP calculated the vibrations at Γ from displacements in vdW-DF-cx, for the relaxed crystal."], "in_general": "The harmonic frequencies at the zone centre of the primitive cell are calculated in the ground state's own method and magnetic order, for a metal or an insulator. They leave out the longitudinal shift, anharmonicity and the rest of the zone, so they can't show that a crystal is stable. Against 15 or more crystals' measurements, r²SCAN's and HSE06's highest frequency was typically 2 or 3% off, more if soft. Our DFT code gives the force constants, or VASP the forces on displaced atoms, from which our own scripts take them. The scripts impose the crystal's symmetry and the acoustic sum rule, and find the modes."}, "notes": ["VASP calculated the vibrations at Γ from displacements in vdW-DF-cx, for the relaxed crystal."], "structure": {"cell": {"a": 6.096}, "sites": [["Zn", "4a", 0, 0, 0], ["Te", "4c", 0.25, 0.25, 0.25]], "relaxed_in": "vdW-DF-cx", "starting_structure": "a measured one from the Crystallography Open Database"}, "values": {"lowest_optical_vibration_at_Γ_in_cm⁻¹": 179, "highest_vibration_at_Γ_without_the_longitudinal_shift_in_cm⁻¹": 179}, "notes_on_the_results": {"notes": ["Optical vibrations at Γ in cm⁻¹: 179 (×3). Its kinetic energy is 66% Zn and 34% Te. In a polar crystal these are the transverse frequencies.", "Each element's frequency in cm⁻¹, if one of its atoms moved in every primitive cell, all in step, with the other atoms held, as a root mean square over sites and directions: Zn 145 and Te 104. The root mean square of all the frequencies at Γ, with the three acoustic ones as zero, is 126 cm⁻¹."]}, "run_times": {"this_calculation": ["VASP, vdW-DF-cx forces in one displaced cell for Γ phonons, 2 runs (2 atoms, 7×7×7 k-mesh): 19 to 24 s each on 16 vCPUs (AMD EPYC)."]}}